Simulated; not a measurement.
{"formula": "YMoO3", "space_group": "Pnma", "property": "lattice thermal conductivity", "of": {"temperature_K": 300}, "method": {"name": "the phonons' Boltzmann equation with three-phonon, four-phonon and isotope scattering but none by spins, and wave-like tunnelling between branches, on forces from r²SCAN+U", "program": "The DFT code, phono3py 4.13 and FourPhonon 1.3, with our own scripts for the force constants", "known_error": "In our test of r²SCAN near 300 K on 7 crystals with such strongly damped phonons, it was typically a factor of 1.4 from the measured value, and mostly too low. None of those was a metal or a magnet, or held hydrogen."}, "notes": ["The crystal is taken as perfectly ordered, and any mixing of its elements on one kind of site, as in a solid solution, would usually lower the conductivity, and greatly if their masses differ widely.", "The conductivity is a mean over directions, for the perfect lattice as it is at 0 K, whether or not that survives to this temperature.", "The force constants were fitted to the forces in 70 randomly displaced supercells, with Born charges found by perturbation theory with PBEsol+U, on the crystal as relaxed in that, with a U of 4.38 eV on Mo.", "The forces are those of the antiferromagnetic state that was calculated, at 0 K. Heat that the spins carry is left out, and so is their scattering of phonons. That scattering would lower the lattice's part, above all where the spins are disordered. In our test at 300 K, MnF₂, MnO and MnTe, and NiO and Fe₂O₃ with a U, came out at 0.7 to 1.4 times their measured conductivities, but Cr₂O₃ at 3.4 times.", "The strongest bonds set the cubic forces' share, which says little of a loosely held atom.", "The carriers' medians are weighted by the heat that each mode carries, and that of the free path needn't be the product of the other two. These medians follow whichever modes still carry the heat, so more scattering can raise them.", "Branches are counted from the lowest at each wavevector.", "The phonons' mesh has 315 wavevectors, and a listed mode's share of the heat is that of all its equivalent wavevectors together. The modes nearest Γ also stand for the longer waves that the mesh misses, so their shares, and those of the lowest frequencies, depend on the mesh. The four-phonon rates are sampled at random, so the lifetime and share of a mode that is scattered mostly that way can be far off.", "Tunnelling between branches is in the conductivity, and is left out of the shares of the heat and of the medians.", "The grains' walls are taken to scatter every phonon. The values by axis within one grain have the bulk crystal's tunnelling.", "An element's sites are numbered in the order in which the structure lists them.", "The heat capacity and the diffusivity too are the vibrations' alone.", "Wavevectors q are in the reciprocal axes of the conventional cell.", "The remaining notes are on the crystal's structure and ground state.", "The gap in r²SCAN+U may be too narrow, but a U on Mo or W can also open a gap in a crystal that is really a metal.", "r²SCAN+U can choose the wrong magnetic order, or give one to a crystal that really has none."], "caution": "Some of these results are doubtful; see the notes after them.", "values": {"conductivity_W_per_m_K": 1.9, "conductivity_by_axis_W_per_m_K": {"a": 2.1, "b": 2.0, "c": 1.7}, "isotopically_pure_conductivity_W_per_m_K": 2.0, "conductivity_in_100_nm_grains_W_per_m_K": 1.8, "conductivity_by_axis_within_one_100_nm_grain_W_per_m_K": {"a": 1.9, "b": 1.8, "c": 1.6}, "frequency_below_which_heat_is_carried_in_100_nm_grains_cm-1": {"50%": 123, "90%": 501}, "percent_of_heat_by_the_lowest_three_branches_in_100_nm_grains": 39, "lattice_thermal_diffusivity_mm2_per_s": 0.73, "isochoric_heat_capacity_MJ_per_m3_K": 2.66, "heat_carriers": {"median_free_path_nm": 2.1, "median_speed_km_per_s": 2.5, "median_lifetime_ps": 0.9, "percent_of_heat_capacity_that_carries_half_the_heat": 2.3}, "frequency_below_which_heat_is_carried_cm-1": {"50%": 91, "90%": 446}, "percent_of_heat_by_frequency_cm-1": {"0 to 100": 52, "100 to 200": 18, "200 to 300": 13, "300 to 400": 6, "400 to 500": 3, "500 to 600": 8, "over 600": 1}, "percent_of_heat_by_branch": {"1": 17, "2": 16, "3": 13, "4": 5, "5": 2, "6": 1, "7 to 60": 47}, "modes_that_carry_the_most_heat": [{"branch": 1, "at": "q = (1/7, 0, 0)", "equivalent_wavevectors": 2, "frequency_cm-1": 29, "speed_km_per_s": 3.4, "lifetime_ps": 20, "percent_of_heat": 3.5}, {"branch": 1, "at": "q = (0, 1/5, 0)", "equivalent_wavevectors": 2, "frequency_cm-1": 25, "speed_km_per_s": 3.0, "lifetime_ps": 24, "percent_of_heat": 3.4}, {"branch": 3, "at": "q = (1/7, 0, 0)", "equivalent_wavevectors": 2, "frequency_cm-1": 62, "speed_km_per_s": 7.3, "lifetime_ps": 3.7, "percent_of_heat": 3.1}, {"branch": 2, "at": "q = (1/7, 0, 1/9)", "equivalent_wavevectors": 4, "frequency_cm-1": 36, "speed_km_per_s": 3.4, "lifetime_ps": 9.1, "percent_of_heat": 2.6}, {"branch": 4, "at": "q = (0, 1/5, 1/9)", "equivalent_wavevectors": 4, "frequency_cm-1": 64, "speed_km_per_s": 5.4, "lifetime_ps": 3.5, "percent_of_heat": 2.6}, {"branch": 2, "at": "q = (0, 1/5, 0)", "equivalent_wavevectors": 2, "frequency_cm-1": 30, "speed_km_per_s": 3.5, "lifetime_ps": 13, "percent_of_heat": 2.6}, {"branch": 1, "at": "q = (1/7, 1/5, 1/9)", "equivalent_wavevectors": 8, "frequency_cm-1": 43, "speed_km_per_s": 2.9, "lifetime_ps": 5.9, "percent_of_heat": 2.3}, {"branch": 1, "at": "q = (1/7, 0, 1/9)", "equivalent_wavevectors": 4, "frequency_cm-1": 34, "speed_km_per_s": 3.1, "lifetime_ps": 9.4, "percent_of_heat": 2.2}], "heat_capacity_weighted_anharmonic_linewidth_percent_of_frequency": 6.8, "that_linewidth_without_four_phonon_scattering_percent": 4.4, "cubic_forces_at_classical_thermal_displacements_percent_of_harmonic": 15, "four_phonon_percent_of_heat_carrying_phonons_scattering": 28, "tunnelling_percent_of_conductivity": 31}, "structure": {"cell": {"a": 5.802, "b": 7.851, "c": 5.432}, "sites": [["Y", "4c", 0.0679, 0.25, 0.4791], ["Mo", "4a", 0, 0, 0], ["O", "4c", 0.4348, 0.25, 0.6371], ["O", "8d", 0.1915, 0.5669, 0.6839]], "relaxed_in": "r²SCAN+U (U = 2.7 eV on Mo)", "starting_structure": "a calculated one from the Alexandria database"}, "ground_state": {"method": "r²SCAN+U", "program": "dft", "energy_above_hull_meV_per_atom": 0, "magnetic_order": "antiferromagnetic"}, "notes_on_the_results": {"notes": ["The conductivity would be 47% higher without four-phonon scattering, and unchanged in the relaxation-time approximation.", "Our own correction for the longest sound waves, which phono3py's mesh samples poorly, gives 10% of the conductivity.", "Tunnelling isn't calculated again for the mean values without four-phonon scattering, with one isotope of each element and in grains, but is held at 0.60 W/(m K).", "By the fitted force constants, the lowest optical mode at Γ is 66 cm⁻¹, with 39% of its kinetic energy on Y, 37% on O (36% on O2) and 24% on Mo; and the lowest mode of the waves that double the cell, at q = (0, 0, 1/2), is 48 cm⁻¹, moving the atoms mostly along b, with 47% of its kinetic energy on O (43% on O2), 29% on Y and 25% on Mo.", "At 300 K its phonons are strongly damped. Heat then also shifts their frequencies, which is left out, and can change the value by a third or more.", "A separate calculation of its harmonic spectrum, by frozen waves, found no imaginary mode at its own wavevectors.", "The remaining notes are on the crystal's structure and ground state.", "Learned potentials relaxed some other structures of this formula and put them higher, and DFT didn't calculate them, so one may still be lower."]}, "run_times": {"this_property": ["Drawing of randomly displaced supercells: 2 s on 4 vCPUs (AMD EPYC).", "r²SCAN+U single point, 22 runs (spin-polarised): from 38 s to 4.3 min (both of those: 60 atoms, 2×2×2 k-mesh) on 4 vCPUs, summing to 30 min.", "r²SCAN+U single point, 49 runs (spin-polarised): from 13 s (80 atoms, 4 k-points) to 1.9 min (100 atoms, 4 k-points) on 16 vCPUs, summing to 21 min.", "r²SCAN+U single point, 3 runs (spin-polarised): from 3 s (100 atoms, 4 k-points) to 4 s (80 atoms, 2×2×2 k-mesh) on one H100 GPU, summing to 10 s.", "PBEsol+U single point, 2 runs (20 atoms, spin-polarised): 9 s (36 k-points) and 22 s (160 k-points) on 4 vCPUs.", "PBEsol+U relaxation (20 atoms, 36 k-points, spin-polarised, 6 steps): 15 s on 4 vCPUs (AMD EPYC 9R45).", "PBEsol+U single point with band energies, 2 runs (20 atoms, 160 k-points, spin-polarised): 50 s (bands at 100 k-points) and 96 s (bands at 20 k-points) on 4 vCPUs (Intel Xeon).", "PBEsol+U DFPT permittivity and Born charges with their ground state (20 atoms, 72 k-points, 288-point k-mesh for the field's response in a reduced basis, spin-polarised): 2.4 min on 16 vCPUs (AMD EPYC).", "phono3py and FourPhonon, phonon Boltzmann transport with three-phonon scattering and randomly sampled four-phonon processes, after a fit of force constants to given forces (20 atoms, 315 three-phonon q-points): 5.1 min on 16 vCPUs (AMD EPYC).", "Together these used 9.8 vCPU-hours and 10 s of an H100."]}}